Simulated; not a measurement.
{"formula": "CrNbI6", "space_group": "Cm", "property": "effective masses", "method": {"name": "r²SCAN+U+rVV10 without spin–orbit coupling or phonons, as the bare bands' conductivity masses, averaged over each edge's carriers at 300 K", "program": "The DFT code and BoltzTraP2 26.3.1"}, "notes": ["A carrier's mass is the harmonic mean over directions.", "The distance to the next band is the least at one k-point, among the states within 0.1 eV of the edge.", "Spin–orbit coupling on its heavy atoms can change the masses markedly.", "The moments are held in their order, which a real crystal may have lost at 300 K. Another order, even of nearly the same energy, can halve or double a heavy mass.", "These masses can depend strongly on the U, and with the same U two codes differed by a quarter in one of our tests. Real carriers in such a crystal may hop as small polarons, which are left out.", "The remaining notes are on the crystal's structure and ground state.", "r²SCAN+U+rVV10 can choose the wrong magnetic order, or give one to a crystal that really has none."], "caution": "Some of these results are doubtful; see the notes after them.", "values": {"electron_mass_mₑ": 2.7, "electron_masses_by_direction_mₑ": {"at 20° from [101]": 1.8, "at 22° from c": 3.2, "along b": 4.0}, "electron_density_of_states_mass_mₑ": 2.0, "effective_density_of_conduction_states_at_300_K_per_cm3": 7.1e+19, "distance_to_the_next_conduction_band_of_its_spin_eV": 0.1, "hole_mass_mₑ": 9.2, "hole_masses_by_direction_mₑ": {"at 5° from a": 5.6, "at 5° from the normal to the ab plane": 13, "along b": 15}, "hole_density_of_states_mass_mₑ": 9.2, "effective_density_of_valence_states_at_300_K_per_cm3": 7.1e+20, "distance_to_the_next_valence_band_of_its_spin_eV": 0.11}, "structure": {"cell": {"a": 7.105, "b": 12.298, "c": 6.659, "beta": 90.99}, "sites": [["Cr", "2a", 0, 0, 0], ["Nb", "2a", 0.0093, 0, 0.4729], ["I", "2a", 0.3194, 0, 0.7287], ["I", "2a", 0.6777, 0, 0.2392], ["I", "4b", 0.1641, 0.1618, 0.2264], ["I", "4b", 0.3496, 0.3445, 0.7386]], "relaxed_in": "r²SCAN+U+rVV10 (U = 1 eV on Cr)", "starting_structure": "a calculated one, made by putting other elements into a structure from the Materials Project or the Crystallography Open Database and relaxing it with the learned potential PET-OMat"}, "ground_state": {"method": "r²SCAN+U+rVV10", "program": "dft", "energy_above_hull_meV_per_atom": 58, "magnetic_order": "antiferromagnetic"}, "notes_on_the_results": {"notes": ["The gap of these bands, 0.24 eV, is well under HSE06's, 0.78, but HSE06 can overstate the gaps of such compounds, so either may be the nearer.", "The real crystal may be a metal, without these band edges.", "The magnetic cell is twice as large as the crystal's primitive cell. That folds the bands, so the next band can be the same one, brought from another wavevector.", "The remaining notes are on the crystal's structure and ground state.", "The crystal's relaxation began in space group P-31m with 8 atoms in the primitive cell, and didn't keep that symmetry.", "Against the structure on which the magnetic orders were first compared, the lowest one's relaxation strains the crystal by up to 1.0% and shifts atoms by up to 0.11 Å.", "The crystal has moments on Nb, which has no U, and in our tests on such compounds so narrow a gap in r²SCAN+U+rVV10 was typically a seventh of HSE06's."], "on_the_method": {"known_error": "We have no test on magnets or on bands as narrow as its holes', whose masses depend strongly on the functional and the U, and whose real carriers often hop as small polarons."}}, "run_times": {"this_property": ["r²SCAN+U+rVV10 single point with band energies, 5 runs (16 atoms, 75 k-points, spin-polarised): from 94 s (bands at 33 k-points) to 6.9 min (bands at 214 k-points) on 16 vCPUs (Intel Xeon), summing to 22 min.", "BoltzTraP2, band interpolation and Boltzmann transport (16 atoms, 10 bands, 288 irreducible k-points): 4 s on 4 vCPUs (AMD EPYC).", "Together these used 5.8 vCPU-hours."]}}